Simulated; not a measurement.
{"step": "Si2H6* → SiH3SiH2* + H*", "covered_by": "PF3*, 3 in the cell, or 2.9 a nm²", "face": "δ-Ni₂Si(100)", "about": "Part of a network of reactions for the thermal atomic layer deposition of Ni2Si on itself. The slab was cut from the crystal at rev-vdW-DF2's lattice (a = 5.016, b = 3.715, c = 7.040 Å), and is 6.9 Å thick, with its lowest 44% of atoms held and Ni outermost. In rev-vdW-DF2 it had the lowest surface energy, by only 1 to 3%, of 57 endings of 9 low-index faces that aren't polar, each in its smallest cell, at chemical potentials midway between those of the film's equilibria with its two neighbouring solids. In rev-vdW-DF2's tests of this slab with Cl, CO and an adatom, a finer k-mesh than the energies' moved an energy of adsorption by up to 0.007 eV (0.5%), a wider cell (where the site was the same) by 0.009 eV (0.7%), and more held layers by 0.07 eV (5.0%), where the percentages are of those energies' mean size. The film is taken to be this form of the crystal, though it may grow in another, or be amorphous.", "method": "Plane-wave PAW DFT in our DFT code. rev-vdW-DF2 made the structures and vibrations, from starts that learned potentials proposed, and r²SCAN+rVV10, optB88-vdW and RPBE are single points on those structures. optB88-vdW is close kin to rev-vdW-DF2, so their agreement shows little. RPBE has no dispersion, so it binds large fragments too weakly, to the slab and to each other. A star marks what is adsorbed. Energies are electronic, with no zero-point energy unless they say so. PET-MAD ran with D3 dispersion. The slab is Ni48Si24, with its lowest 32 atoms held, in a cell of 1.05 nm² by 22.5 Å, with a dipole correction. Its k-mesh is 2×2 shifted for structures and 3×3 for energies, which are extrapolated from a Gaussian smearing of 0.2 eV. Each energy had a search for lower electronic states. rev-vdW-DF2's also tested for a magnet, and the other methods have spin only where it found one. In a bond or a structure the slab's atoms are marked (s) and the layer's (l), and z is from the slab's highest atom under the layer alone. Atoms count as bonded within 1.22 times the sum of their covalent radii plus 0.1 Å, and hollows of different stacking aren't told apart. Wavenumbers are with the slab held still, so by the reduced mass the stretch of a bond to one of its atoms is too low, by up to about half where that atom is much the lighter. The layer is held still too, so the stretch of a heavy atom's bond to one of its light atoms can be several times too low. The layer's copies are spectators, and whatever the equation names is added to them. Every structure has that same count, which stay whole on the slab but are arranged anew, and its energy is taken against the layer alone, as its own search arranged it, which needn't be the lowest way. What is added can squeeze the spectators into the rest of a small cell, which can cost more than on a wide face at this coverage. Only a metal atom that is added, bare or in a complex, may bond to spectators, and not if one of its ligands is their like. Any other bond to one counts as another species, and so as another step. Whether such a layer would form, or last at a process's temperature, isn't tested here. Each reactant and product is at its lowest found, in a cell of its own with the whole layer. But Si2H6* was sought by landing the free molecule, so a lower form may lie behind a barrier. A path may pass through such a form, and the values still count from the given one.", "the_layer_alone_in_rev-vdW-DF2": {"copies_by_their_bonds": {"P to 1 Ni": 3}}, "search": "The learned potential PET-MAD began 18 scans and 40 guesses with the bonds half made, tried tops in 64 further arrangements of the spectators, and refined the lowest. DFT tried 3 of its lowest paths, and a lower one may exist. Moves between sites, of the spectators too, are taken to be faster than the step.", "known_errors": ["Against 15 barriers of small molecules on Ru, Rh, Ir and NiAl, derived from measurements (three are those of functionals that match molecular beams, one of them RPBE), the mean absolute error was 0.41 eV (46% of the mean size) in rev-vdW-DF2, 0.50 (55%) in r²SCAN+rVV10, 0.35 (39%) in optB88-vdW and 0.16 (18%) in RPBE. On average rev-vdW-DF2 put the 7 from the gas 0.56 eV (77%) too low, the 5 splittings on the surface 0.29 eV (31%) too low and the 3 recombinations 0.28 eV (22%) too high. In rev-vdW-DF2, 29 differences between them of over 0.2 eV (0.87 on average) were 58% off, and 86% had the right sign. So rev-vdW-DF2 missed our pass mark (0.2 eV and 25%, with differences under 50% off and 85% right in sign). RPBE met it. Trends between faces are barely tested. No measured case had a halogen, a precursor or a large ligand, or was on Mo or a silicide.", "That check is of clean faces. Among spectators only two values were checked, water's binding among O on Ru and CO's barrier to burning among O on Rh (with 0.44 of a layer, against the measured 0.5), and the mean absolute error was 0.18 eV (20% of the mean size) in rev-vdW-DF2, 0.33 (37%) in r²SCAN+rVV10, 0.18 (21%) in optB88-vdW and 0.27 (30%) in RPBE. These are too few for a pass.", "A lower arrangement may exist. A fragment that is no step's reactant has seldom had such a start.", "Of 161 random states and tops on covered faces, a search twice as long from another seed found one lower by over 0.1 eV for 29 (18%), by 1.12 eV at most, and only a higher one for 25. It found one for 1 of the 2 that had none.", "In 14 random cases with no spin in the narrower cells, VASP's r²SCAN+rVV10 gave the saddles' heights over their two ends within 0.008 eV of this program's on average (1.0% of their mean size), and 0.04 eV at worst."], "outcome": "The top is a saddle that was converged on DFT's forces, with a negative curvature along its mode. DFT relaxations from its two sides gave the structures before and after it. Those could stop at 0.05 eV/Å, so either may be a shelf and no true minimum.", "top_above_the_reactants_eV": {"covered": {"rev-vdW-DF2": 0.02, "r²SCAN+rVV10": 0.01, "optB88-vdW": 0.04, "RPBE": 0.03, "range": "0.03 eV, of values near zero (0.03 eV without RPBE)"}, "clean": {"rev-vdW-DF2": 0.02, "r²SCAN+rVV10": 0.01, "optB88-vdW": 0.04, "RPBE": 0.03}}, "top_above_the_free_molecule_eV": {"covered": {"rev-vdW-DF2": -2.71, "r²SCAN+rVV10": -3.07, "optB88-vdW": -2.51, "RPBE": -1.43, "range": "1.64 eV, 67% of their mean size (0.56 eV without RPBE)", "signs": "agree"}, "clean": {"rev-vdW-DF2": -2.98, "r²SCAN+rVV10": -3.44, "optB88-vdW": -2.67, "RPBE": -2.03}}, "top_above_the_products_eV": {"covered": {"rev-vdW-DF2": 0.19, "r²SCAN+rVV10": 0.19, "optB88-vdW": 0.18, "RPBE": 0.17, "range": "0.02 eV, 11% of their mean size (0.01 eV without RPBE)"}, "clean": {"rev-vdW-DF2": 0.15, "r²SCAN+rVV10": 0.15, "optB88-vdW": 0.13, "RPBE": 0.13}}, "reaction_energy_eV": {"covered": {"rev-vdW-DF2": -0.17, "r²SCAN+rVV10": -0.18, "optB88-vdW": -0.14, "RPBE": -0.14, "range": "0.04 eV, 25% of their mean size (0.04 eV without RPBE)", "signs": "agree"}, "clean": {"rev-vdW-DF2": -0.13, "r²SCAN+rVV10": -0.14, "optB88-vdW": -0.1, "RPBE": -0.1}}, "rise_of_the_top_from_the_clean_face_eV": {"rev-vdW-DF2": 0.28, "r²SCAN+rVV10": 0.37, "optB88-vdW": 0.16, "RPBE": 0.59, "range": "0.43 eV, 123% of their mean size (0.21 eV without RPBE)", "signs": "agree"}, "entrance": "PET-MAD pressed the molecule through the layer onto the slab and lifted it off in several ways, and DFT relaxed only the highest point of the lowest one or two, with the height of its centre held and springs that keep its bonds from stretching far, which can raise it. A point whose layer then moved by over 0.8 Å is passed over, so the easiest way in may be lower. It lay 5.3 Å from the slab, and at -0.16 eV against the free molecule in rev-vdW-DF2. So no clear barrier over the gas was seen, but the potential may hide one further in. The layer moved by up to 0.4 Å in that relaxation, so a point further in may lie higher.", "rates": {"about": "By transition-state theory, at kT/h over the highest in free energy of the top and the two sides, with no tunnelling, diffusion or count of equivalent paths. Where two fragments meet, a constant is per site, and is to be multiplied by both coverages. The adsorbate's atoms vibrate harmonically on a rigid slab, with imaginary modes and those under 50 cm⁻¹ raised to that, which understates the entropy of what is loosely bound. They leave out the layer's own vibrations and the entropy of its arrangements.", "°C": [200, 300, 400], "forward": {"rev-vdW-DF2_zero_point_change_to_the_top_eV": -0.04, "rev-vdW-DF2_prefactor_over_the_top_at_300_°C_per_s": "8.5e+12", "log10_rate_constant_per_s": {"rev-vdW-DF2": [13.0, 13.1, 13.1], "r²SCAN+rVV10": [13.0, 13.1, 13.1], "optB88-vdW": [12.9, 12.9, 13.0], "RPBE": [13.0, 13.0, 13.0], "range": [0.1, 0.2, 0.1], "range_without_RPBE": [0.1, 0.2, 0.1]}}, "backward": {"rev-vdW-DF2_zero_point_change_to_the_top_eV": -0.02, "rev-vdW-DF2_prefactor_over_the_top_at_300_°C_per_s": "7.2e+12", "log10_rate_constant_per_s": {"rev-vdW-DF2": [11.0, 11.4, 11.6], "r²SCAN+rVV10": [10.9, 11.3, 11.6], "optB88-vdW": [11.1, 11.5, 11.7], "RPBE": [11.3, 11.6, 11.8], "range": [0.4, 0.3, 0.2], "range_without_RPBE": [0.2, 0.2, 0.1]}}, "from_the_gas": {"about": "Of an ideal gas that is trapped at every collision, and then either leaves or takes this step, on 15 sites a nm². It assumes a free way to where the path begins, which may be a ready hole in the layer, so the real chance may be orders of magnitude lower.", "collisions_per_site_and_s_at_10_Pa": [10000.0, 9300.0, 8600.0], "log10_chance_per_collision_if_the_way_in_is_free": {"rev-vdW-DF2": [0.0, 0.0, 0.0], "r²SCAN+rVV10": [0.0, 0.0, 0.0], "optB88-vdW": [0.0, 0.0, 0.0], "RPBE": [0.0, 0.0, 0.0], "range": [0.0, 0.0, 0.0], "range_without_RPBE": [0.0, 0.0, 0.0]}}}, "in_rev-vdW-DF2": {"apart": {"Si2H6*": "Si to 2 Ni (×2); H to 1 Ni (×4)", "H*": "H to 2 Ni", "SiH3SiH2*": "Si to 2 Ni and 1 Si; H to 1 Ni (×3); Si to 2 Ni"}, "along_the_path": {"before": {"eV_against_the_top_on_the_structures_mesh": -0.03, "parting_Si5–H8_Å": 1.77, "bonded": "Si to 2 Ni (×2); H to 1 Ni (×4)"}, "top": {"eV_against_the_top_on_the_structures_mesh": 0.0, "parting_Si5–H8_Å": 2.1, "bonded": "Si to 2 Ni (×2); H to 1 Ni (×4)"}, "after": {"eV_against_the_top_on_the_structures_mesh": -0.02, "parting_Si5–H8_Å": 2.46, "bonded": "Si to 2 Ni; H to 1 Ni (×3); Si to 2 Ni and 1 Si; H to 1 Ni and 1 Si"}}, "at_the_top": {"bonds_to_the_slab_Å": {"Si1–Ni(s)": [2.29, 2.36], "H2–Ni(s)": [1.56], "H3–Ni(s)": [1.56], "Si5–Ni(s)": [2.29, 2.32], "H6–Ni(s)": [1.59], "H8–Ni(s)": [1.53]}, "own_bonds_Å": {"Si1–H2": 1.76, "Si1–H3": 1.74, "Si1–H4": 1.5, "Si1–Si5": 2.36, "Si5–H6": 1.71, "Si5–H7": 1.49}, "bader_charge_e": 0.09, "bader_charges_e": {"Si1": 1.45, "H2": -0.39, "H3": -0.4, "H4": -0.61, "Si5": 1.31, "H6": -0.45, "H7": -0.61, "H8": -0.21}, "work_function_eV": {"the_layer_alone": 5.45, "with_it": 5.23}, "wavenumbers_cm-1": "402i 154 181 218 272 303 396 412 419 432 474 603 633 654 681 917 998 1082 1567 1616 1655 1737 2129 2136", "to_the_nearest_spectators_Å": ["H3–F(l) 2.92", "Si1–F(l) 3.48", "Si5–F(l) 3.48"], "structure_Å": "Si1 0.00 0.00 1.60; H2 1.39 0.92 1.02; H3 -0.87 -1.51 1.49; H4 0.66 -0.32 2.90; Si5 -1.70 1.65 1.56; H6 -3.12 0.70 1.53; H7 -1.97 2.41 2.82; H8 -0.72 3.35 0.81; Ni(s) 1.20 0.31 -0.41; Ni(s) -0.56 -1.50 -0.04; Ni(s) -1.45 2.82 -0.42; Ni(s) -3.20 0.99 -0.03; F(l) -3.45 -2.72 2.12; F(l) 0.96 -3.13 2.78; F(l) -4.71 2.72 2.93"}}, "doubts": ["Some of these results are doubtful; see the notes after them."], "notes_on_the_results": {"doubts": ["On PET-MAD 9 of 56 starts of Si2H6* broke up, so it may split where it reaches the slab, as most of those starts put it in a ready hole in the layer. Its state is only the lowest that stayed whole.", "On PET-MAD 20 of 40 starts of Si2H6* on the clean face broke up, so it may split as it lands. Its state is only the lowest that stayed whole."]}, "run_times": ["a search for a fragment's layers with the learned potential PET-MAD (120 atoms): 4,139 s on 16 vCPUs (AMD EPYC).", "anneals by molecular dynamics, and relaxations with a learned potential, and not DFT (84 atoms): 119 s on one shared H100.", "relaxations with a learned potential, and not DFT (84 atoms): 1 s on one shared H100.", "rev-vdW-DF2 relaxation of a slab in our DFT code, 5 runs (84 atoms): 105 to 197 s each on 16 vCPUs (AMD EPYC, Intel Xeon).", "rev-vdW-DF2 single point on a slab in our DFT code, with a search for lower electronic states, 3 runs (84 to 92 atoms): 38 to 440 s each on 16 vCPUs (AMD EPYC, Intel Xeon).", "a search for a fragment's poses with the learned potential PET-MAD (80 atoms): 359 s on 16 vCPUs (AMD EPYC).", "a search for a step's saddles with the learned potential PET-MAD, 2 runs (80 to 92 atoms): 597 to 1,114 s each on 16 vCPUs (AMD EPYC, Intel Xeon).", "a search for a fragment's poses among spectators with the learned potential PET-MAD (92 atoms): 753 s on 16 vCPUs (AMD EPYC).", "rev-vdW-DF2 search for a saddle and its ends in our DFT code, with the learned potential PET-MAD choosing the steps (92 atoms): 659 s on 16 vCPUs (AMD EPYC).", "r²SCAN+rVV10 single point on a slab in our DFT code, with a search for lower electronic states, 2 runs (84 to 92 atoms): 128 to 178 s each on 16 vCPUs (AMD EPYC).", "optB88-vdW single point on a slab in our DFT code, with a search for lower electronic states, 2 runs (84 to 92 atoms): 44 to 66 s each on 16 vCPUs (AMD EPYC).", "RPBE single point on a slab in our DFT code, with a search for lower electronic states, 2 runs (84 to 92 atoms): 44 to 46 s each on 16 vCPUs (AMD EPYC).", "rev-vdW-DF2 force constants of an adsorbate by finite differences in our DFT code, 2 runs (92 atoms): 259 to 968 s each on 16 vCPUs (AMD EPYC, Intel Xeon)."]}